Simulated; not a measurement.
{"formula": "Tl3Bi2Cl9", "space_group": "P321", "property": "refractive index and optical absorption", "method": {"name": "r²SCAN+rVV10 by independent particles, moved to HSE06's gap, without excitons, local fields, phonons or spin–orbit coupling", "program": "dft", "known_error": "In our tests on 54 crystals with direct gaps over 1.2 eV, it missed the refractive index measured below the gap by 3% on average, while Abbe numbers were about a quarter too high, and absorption near the edge was often only half the measured."}, "notes": ["The onsets share the error of HSE06's gap. In our tests on ten halides of Tl or Pb, HSE06 without spin–orbit coupling missed the measured gap by 0.3 eV on average, either way.", "In our tests on five halides of Tl or Pb, HSE06's gap with the coupling was 0.4 to 1.0 eV narrower than the measured one.", "The remaining notes are on the crystal's structure and ground state.", "Without spin–orbit coupling, the gap in r²SCAN+rVV10 of a compound of Pb, Bi or Po can be far wider than the real one, as it is in PbTe and Bi₂Te₃.", "With spin–orbit coupling a gap in r²SCAN+rVV10 is usually too narrow, so it needn't be nearer the real one than the gap without."], "caution": "Some of these results are doubtful; see the notes after them.", "structure": {"cell": {"a": 7.349, "c": 9.365}, "sites": [["Tl", "1a", 0, 0, 0], ["Tl", "2d", "1/3", "2/3", 0.3816], ["Bi", "2d", "1/3", "2/3", 0.8136], ["Cl", "3e", 0.426, 0, 0], ["Cl", "6g", 0.1278, 0.7956, 0.6589]], "relaxed_in": "r²SCAN+rVV10", "starting_structure": "a calculated one, made by putting other elements into a structure from the Materials Project or the Crystallography Open Database and relaxing it with the learned potential PET-OMat"}, "values": {"refractive_index_at_long_wavelengths": 2.06, "electronic_permittivity": 4.23, "refractive_index_at_589_nm": 2.14, "refractive_index_at_589_nm_by_polarisation": {"across c": 2.14, "along c": 2.15}, "birefringence_at_long_wavelengths": 0.006, "birefringence_at_589_nm": 0.008, "abbe_number": 17, "onset_of_direct_absorption_at_1_per_μm_eV": 4.12, "onset_above_band_gap_eV": 0.19, "onset_of_direct_absorption_at_10_per_μm_eV": 4.22, "direct_absorption_at_589_nm_per_μm": 0, "efficiency_of_an_ideal_solar_cell_0.5_μm_thick_by_direct_absorption_percent": 0.0}, "ground_state": {"method": "r²SCAN+rVV10", "program": "dft", "energy_above_hull_meV_per_atom": 57, "magnetic_order": "none"}, "notes_on_the_results": {"notes": ["Every transition is moved up by 0.46 eV, which makes the least direct gap 4.09 eV, as in HSE06. The band gap in HSE06 is 3.92 eV, and without phonons nothing is absorbed between the two.", "The transition across r²SCAN+rVV10's least direct gap, at Γ, is allowed: its Kane energy 2|p|²/m is 2.36 eV, as a mean over polarisations (0.00 across c and 7.1 along c).", "The polarisations' onsets lie close together: their spread, from where one reaches 1 per μm to where all do, is 0.07 eV.", "Up to 11 eV, the mean ε₂, smoothed by 0.1 eV, has peaks of 4.9 at 4.8 eV, 8.6 at 6.3 eV and 1.6 at 9.0 eV.", "Spin–orbit coupling, which is left out, narrows the least direct gap by 1.10 eV, and may move the onsets by as much. A solar cell's efficiency could be far from this one.", "The remaining notes are on the crystal's structure and ground state.", "The crystal's relaxation moved far from the starting structure."]}, "run_times": {"this_property": ["HSE06 single point with band energies (14 atoms, 18 k-points, bands at 3 k-points): 29 s on 16 vCPUs (Intel Xeon).", "r²SCAN+rVV10 single point with independent-particle optics (14 atoms, 36 k-points, 143 bands, k·p interpolation between the k-points): 49 s on 4 vCPUs (AMD EPYC).", "r²SCAN+rVV10 single point with independent-particle optics (14 atoms, 36 k-points, 1 k-point for the optics, 37 empty bands): 27 s on 4 vCPUs (AMD EPYC).", "Together these used 13 vCPU-minutes."]}}